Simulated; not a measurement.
{"material": "amorphous SiO₂/largely crystalline HfO₂ with an oxide layer of 75% Ba and 25% Sr", "family": "dipole layers between amorphous silica and largely crystalline hafnia", "design": {"dopant": "Sr", "codopant": "Ba", "share": 75}, "added_cations_1e14_per_cm2": {"Ba": 5.44, "Sr": 1.81}, "method": "Learned potentials made this structure. NEP89 quenched the two films, and PET-MAD relaxed them, and then, with every mass set to 25 u, melted the middle of the stack at 5000 K, held it at 3200 K for 4.5 ps, cooled it to 1400 K in 9 ps and then to 100 K, and relaxed it. r²SCAN at 500 eV (PAW, Γ point, dipole correction) then relaxed it for up to 12 steps, towards 0.12 eV/Å. Atoms tagged 0 stayed where the potentials put them, and those tagged 2 moved as one body. The undoped stacks' and crystalline oxides' values were calculated beforehand in the DFT code, with the same PAW files. A threshold shift is the vacuum step of a blank, which is the same stack with a layer of HfO₂, less this stack's.", "check_against_measurements": "This method missed its check: for six elements, differences between mean shifts were 0.32 V off, where 0.25 was allowed and predicting no change gives 0.44. That supports a large change's direction, and not its size. The other quantities are unchecked. No measured shift was compared for Ba. Measured with Sr alone, in other stacks: the most negative of five caps of unknown dose (Kirsch et al., Applied Physics Letters, 2008), whose shifts were 0.25 to 0.6 V in size (Sivasubramani et al., VLSI Symposium 2007).", "limits": "There is no silicon channel, gate metal or fixed charge, and the layer was put at the interface by hand. The potentials have no explicit long-range electrostatics. PET-MAD's energies favour large dipoles more than r²SCAN's do, so it probably exaggerates differences between layers. The slab's free faces can set its gap. The melt's height is fixed by an assumed volume for each oxide, which the added thickness mostly repeats.", "note": "This is one small glass. Its step scatters from glass to glass by 0.6 to 1.2 V, depending on the layer, so only the mean of many is a prediction. A state's shares are as the DFT code divides it among the atoms, and another division would give other shares.", "zero_of_the_shifts": "The blank only adds HfO₂ to HfO₂, which should shift nothing, yet its vacuum step lies 0.26 ± 0.05 V from that of the stack with no layer, for an unknown cause. So the zero of these shifts is unsure by about that much, and those from the blank were mostly more negative than the measured ones.", "threshold_shift_of_all_cells_V": {"mean": -1.369, "standard_error": 0.078, "cells": 128, "mean_from_the_stack_with_no_layer": -1.104}, "r2SCAN": {"vacuum_step_hafnia_less_silica_eV": -0.166, "slab_gap_eV": 3.898, "highest_filled_state_shares": {"O": 0.94, "Si": 0.01, "Hf": 0.0, "Ba": 0.03, "Sr": 0.02}, "lowest_empty_state_shares": {"O": 0.68, "Si": 0.22, "Hf": 0.01, "Ba": 0.08, "Sr": 0.01}, "threshold_shift_V": -0.582, "largest_force_left_eV_per_angstrom": 0.138, "dopants": {"Ba": {"effective_coordination_number": 4.74, "oxygen_bond_angstrom": 2.664, "share_of_its_oxygens_on_Si": 0.71, "share_of_its_oxygens_on_Hf": 0.46}, "Sr": {"effective_coordination_number": 5.34, "oxygen_bond_angstrom": 2.543, "share_of_its_oxygens_on_Si": 0.7, "share_of_its_oxygens_on_Hf": 0.3}}, "Si_O_Si_bridges": 39, "oxygens_on_one_Si": 18, "O_O_bonds": 0}, "structure_from_the_learned_potentials": {"cell_angstrom": [10.5, 10.5, 29.0], "elements": "O Si Si O Si Si O O O O O O O O Si Si O Si O O Si O Si O O O O O O O O O Si Si Si Si O Si O O O O O O O O O Si Si Si O O Si O Si Si Si O O Si O Si O O O O O O O O Si O O O O Hf O Hf Hf O O Hf O O Hf O O O O O O O O O Hf O O O O Hf Hf O Hf Hf Hf O O Hf O Hf O O Hf Hf Hf O Hf O Hf Hf O Hf O O O O O O O O O O O O Hf O O Hf O O Hf Hf O O Ba Ba O Ba O O O O O Sr Ba Ba O Ba Sr O", "tags": "0011110101001001111010101000011110000011100111111000010001011110000010012121122121112112222211121212122112222122222112121111111221211112222112121111111111111111", "positions_angstrom": [[3.792, 8.636, 7.492], [7.759, 6.128, 5.759], [9.614, 1.163, 9.251], [5.653, 9.455, 12.262], [10.376, 8.814, 8.722], [2.144, 9.227, 10.851], [2.529, 9.743, 5.563], [3.949, 5.048, 9.631], [0.84, 8.974, 7.366], [9.664, 7.354, 8.774], [9.82, 1.981, 7.895], [0.315, 0.647, 5.875], [0.758, 8.895, 10.076], [5.934, 2.507, 5.469], [5.158, 8.145, 8.233], [0.85, 10.451, 16.93], [8.675, 2.098, 10.195], [3.222, 0.86, 8.935], [6.287, 8.982, 18.138], [5.305, 6.587, 7.851], [1.58, 1.482, 11.242], [7.894, 6.068, 7.37], [4.591, 3.48, 15.282], [7.062, 10.428, 5.423], [6.42, 2.972, 9.566], [6.581, 5.103, 5.311], [7.075, 1.338, 7.621], [5.059, 8.904, 5.186], [7.426, 7.683, 5.35], [5.329, 8.391, 9.809], [2.398, 7.925, 11.765], [5.952, 6.873, 13.043], [7.822, 3.535, 10.251], [0.003, 4.905, 5.898], [1.467, 10.311, 6.648], [2.9, 5.617, 5.692], [6.392, 8.9, 7.491], [5.436, 4.038, 5.776], [2.078, 5.843, 13.416], [4.303, 2.389, 16.469], [6.274, 0.34, 10.038], [0.161, 3.307, 5.745], [8.515, 2.015, 5.572], [7.532, 4.167, 11.667], [1.929, 10.497, 11.915], [0.445, 1.092, 10.143], [2.805, 1.911, 10.161], [6.055, 8.411, 13.578], [6.11, 1.494, 8.914], [7.073, 1.446, 6.002], [10.377, 5.223, 7.497], [4.625, 1.343, 8.2], [3.629, 8.592, 5.856], [8.738, 4.72, 9.432], [6.535, 8.962, 5.852], [9.963, 1.967, 6.275], [4.356, 5.309, 8.116], [0.479, 6.029, 11.304], [9.2, 5.596, 5.177], [1.221, 6.86, 12.453], [3.142, 9.919, 9.744], [6.32, 9.323, 10.763], [9.351, 10.102, 8.822], [1.372, 5.433, 5.224], [4.016, 4.548, 5.105], [2.956, 5.472, 7.318], [5.168, 4.098, 7.392], [2.117, 0.875, 7.722], [7.647, 8.625, 13.964], [3.246, 7.139, 5.284], [9.157, 5.873, 8.35], [10.021, 9.899, 17.762], [4.363, 7.52, 23.895], [4.391, 3.867, 20.249], [0.866, 10.334, 23.85], [8.19, 2.735, 18.681], [7.989, 9.083, 20.185], [0.865, 3.714, 22.36], [4.366, 8.966, 22.373], [9.493, 7.075, 18.177], [6.117, 5.129, 21.878], [2.689, 5.448, 19.843], [6.137, 3.59, 18.275], [2.233, 9.947, 17.726], [4.364, 3.714, 22.362], [8.256, 2.923, 16.663], [0.918, 4.103, 20.202], [6.117, 10.379, 21.888], [0.864, 5.08, 23.835], [7.863, 10.334, 23.849], [7.867, 5.081, 23.835], [2.615, 5.128, 21.879], [0.908, 4.081, 16.204], [6.723, 6.086, 17.654], [2.692, 10.451, 19.656], [7.862, 2.276, 23.891], [7.77, 6.345, 20.101], [7.862, 7.521, 23.894], [4.069, 4.978, 15.779], [6.114, 6.376, 23.465], [7.709, 7.606, 18.619], [4.363, 2.274, 23.893], [0.865, 8.968, 22.375], [0.902, 3.142, 18.187], [7.392, 4.66, 16.251], [2.616, 2.6, 22.078], [9.615, 7.853, 22.083], [7.865, 8.967, 22.374], [9.614, 10.38, 21.893], [6.093, 5.115, 19.697], [6.114, 7.853, 22.082], [2.614, 10.38, 21.891], [9.614, 6.375, 23.465], [9.613, 1.133, 23.474], [2.614, 6.376, 23.465], [0.882, 9.665, 20.222], [9.911, 5.692, 19.784], [0.865, 2.276, 23.89], [9.584, 10.442, 19.667], [6.114, 1.129, 23.472], [9.996, 1.84, 19.2], [2.172, 5.33, 15.368], [2.688, 4.262, 18.192], [4.261, 9.216, 20.238], [7.751, 3.811, 20.29], [7.614, 0.93, 19.298], [8.672, 5.449, 15.07], [9.614, 2.601, 22.079], [4.369, 10.332, 23.847], [4.979, 8.844, 14.719], [4.366, 5.08, 23.835], [4.47, 6.319, 19.414], [1.152, 6.649, 19.758], [0.808, 9.954, 15.394], [6.068, 10.158, 19.701], [9.616, 5.128, 21.878], [6.113, 2.601, 22.079], [7.864, 3.715, 22.361], [2.615, 7.854, 22.083], [4.684, 0.959, 19.124], [4.173, 2.759, 18.456], [2.615, 1.131, 23.473], [0.816, 1.583, 16.85], [0.865, 7.52, 23.894], [3.352, 0.312, 14.433], [9.329, 9.78, 12.56], [7.793, 8.747, 10.922], [1.445, 4.443, 9.777], [1.873, 6.966, 16.216], [3.828, 2.991, 13.964], [2.347, 1.875, 19.121], [1.118, 2.546, 12.28], [0.095, 7.682, 13.289], [10.118, 7.725, 15.814], [4.853, 4.818, 12.165], [10.068, 2.74, 14.724], [6.156, 3.812, 14.972], [4.268, 7.715, 17.013], [8.353, 6.336, 12.7], [9.637, 4.306, 18.374]]}, "structure_after_r2SCAN": {"cell_angstrom": [10.5, 10.5, 29.0], "elements": "O Si Si O Si Si O O O O O O O O Si Si O Si O O Si O Si O O O O O O O O O Si Si Si Si O Si O O O O O O O O O Si Si Si O O Si O Si Si Si O O Si O Si O O O O O O O O Si O O O O Hf O Hf Hf O O Hf O O Hf O O O O O O O O O Hf O O O O Hf Hf O Hf Hf Hf O O Hf O Hf O O Hf Hf Hf O Hf O Hf Hf O Hf O O O O O O O O O O O O Hf O O Hf O O Hf Hf O O Ba Ba O Ba O O O O O Sr Ba Ba O Ba Sr O", "tags": "0011110101001001111010101000011110000011100111111000010001011110000010012121122121112112222211121212122112222122222112121111111221211112222112121111111111111111", "positions_angstrom": [[3.792, 8.636, 7.492], [7.759, 6.128, 5.759], [9.605, 1.155, 9.247], [5.719, 9.611, 12.162], [10.375, 8.819, 8.721], [2.209, 9.218, 10.77], [2.529, 9.743, 5.563], [3.945, 5.057, 9.621], [0.84, 8.974, 7.366], [9.664, 7.353, 8.786], [9.82, 1.981, 7.895], [0.315, 0.647, 5.875], [0.803, 8.888, 10.033], [5.934, 2.507, 5.469], [5.158, 8.145, 8.233], [1.024, 10.886, 16.444], [8.698, 2.106, 10.211], [3.241, 0.851, 8.904], [6.666, 9.62, 17.621], [5.305, 6.587, 7.851], [1.617, 1.456, 11.17], [7.894, 6.068, 7.37], [4.997, 3.606, 14.787], [7.062, 10.428, 5.423], [6.452, 3.006, 9.55], [6.581, 5.103, 5.311], [7.075, 1.338, 7.621], [5.059, 8.904, 5.186], [7.426, 7.683, 5.35], [5.422, 8.39, 9.8], [2.569, 7.869, 11.554], [6.132, 7.13, 13.082], [7.853, 3.556, 10.248], [0.003, 4.905, 5.898], [1.467, 10.311, 6.648], [2.9, 5.617, 5.692], [6.392, 8.9, 7.491], [5.436, 4.038, 5.776], [2.296, 6.075, 13.438], [4.666, 2.584, 16.014], [6.328, 0.373, 9.975], [0.161, 3.307, 5.745], [8.515, 2.015, 5.572], [7.625, 4.278, 11.624], [1.988, 10.482, 11.831], [0.451, 1.066, 10.112], [2.82, 1.906, 10.104], [6.19, 8.698, 13.527], [6.113, 1.537, 8.9], [7.073, 1.446, 6.002], [10.377, 5.223, 7.497], [4.625, 1.343, 8.2], [3.629, 8.592, 5.856], [8.772, 4.7, 9.392], [6.535, 8.962, 5.852], [9.963, 1.967, 6.275], [4.356, 5.309, 8.116], [0.618, 5.906, 11.388], [9.2, 5.596, 5.177], [1.395, 6.919, 12.368], [3.207, 9.909, 9.676], [6.42, 9.388, 10.714], [9.351, 10.102, 8.791], [1.372, 5.433, 5.224], [4.016, 4.548, 5.105], [2.956, 5.472, 7.318], [5.168, 4.098, 7.392], [2.117, 0.875, 7.722], [7.761, 8.992, 13.883], [3.246, 7.139, 5.284], [9.157, 5.873, 8.35], [10.227, 10.379, 17.323], [4.693, 8.101, 23.358], [4.694, 4.41, 19.701], [1.195, 10.915, 23.313], [8.494, 3.335, 18.149], [8.302, 9.65, 19.668], [1.195, 4.295, 21.823], [4.695, 9.547, 21.836], [9.821, 7.579, 17.707], [6.447, 5.71, 21.342], [2.964, 5.946, 19.301], [6.416, 4.182, 17.725], [2.459, 10.473, 17.226], [4.694, 4.294, 21.825], [8.426, 3.576, 16.176], [1.28, 4.613, 19.657], [6.447, 10.96, 21.352], [1.194, 5.661, 23.298], [8.192, 10.914, 23.312], [8.197, 5.662, 23.298], [2.945, 5.709, 21.342], [1.15, 4.568, 15.776], [6.955, 6.67, 17.2], [2.994, 11.022, 19.159], [8.192, 2.857, 23.354], [8.068, 6.962, 19.577], [8.192, 8.102, 23.357], [4.786, 5.166, 15.391], [6.444, 6.957, 22.928], [8.035, 8.182, 18.059], [4.692, 2.855, 23.356], [1.195, 9.548, 21.838], [1.181, 3.586, 17.644], [7.28, 5.135, 15.696], [2.945, 3.18, 21.541], [9.945, 8.434, 21.546], [8.194, 9.548, 21.837], [9.943, 10.961, 21.356], [6.401, 5.724, 19.165], [6.444, 8.434, 21.545], [2.944, 10.961, 21.354], [9.944, 6.955, 22.928], [9.943, 1.713, 22.937], [2.944, 6.956, 22.928], [1.195, 10.242, 19.707], [10.2, 6.221, 19.263], [1.194, 2.857, 23.353], [9.864, 11.015, 19.191], [6.444, 1.709, 22.935], [10.292, 2.379, 18.649], [2.764, 5.584, 15.363], [3.029, 4.784, 17.536], [4.576, 9.772, 19.671], [8.064, 4.428, 19.744], [7.924, 1.545, 18.836], [8.715, 5.881, 14.654], [9.943, 3.182, 21.543], [4.698, 10.913, 23.31], [5.109, 9.209, 14.608], [4.695, 5.66, 23.298], [4.737, 6.873, 19.0], [1.457, 7.169, 19.264], [0.965, 10.204, 14.979], [6.419, 10.751, 19.196], [9.945, 5.709, 21.341], [6.442, 3.181, 21.542], [8.193, 4.296, 21.824], [2.945, 8.435, 21.546], [4.994, 1.534, 18.688], [4.516, 3.279, 17.943], [2.944, 1.712, 22.936], [1.033, 2.011, 16.274], [1.194, 8.101, 23.357], [3.482, 0.662, 14.24], [9.516, 10.148, 12.752], [7.902, 8.843, 10.905], [1.474, 4.388, 9.74], [2.388, 7.258, 16.084], [3.992, 3.283, 13.589], [2.666, 2.42, 18.566], [1.176, 2.551, 12.181], [0.278, 7.9, 13.01], [10.633, 7.819, 15.493], [4.988, 5.185, 12.027], [10.087, 3.615, 14.148], [6.532, 3.798, 14.33], [4.467, 8.472, 16.926], [8.479, 6.733, 12.354], [9.984, 4.824, 17.88]]}, "run_times": ["melt and quench of 2 cells with the learned potential PET-MAD, 64 runs (160 atoms): 3,698 to 8,943 s each on 4 vCPUs (AMD EPYC, Intel Xeon).", "r²SCAN relaxation, 128 runs (160 atoms): 133 to 767 s each on 16 vCPUs (AMD EPYC, Intel Xeon).", "HSE06 single point, 4 runs (160 atoms): 456 to 1,087 s each on 16 vCPUs (AMD EPYC, Intel Xeon)."]}